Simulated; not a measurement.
{"formula": "CaZn2As2", "space_group": "P-3m1", "property": "quasiparticle band gap", "method": {"name": "G₀W₀ from r²SCAN, without phonons or spin–orbit coupling, but for the values that name the coupling", "program": "dft", "known_error": "In our tests on 44 semiconductors without heavy atoms, none an oxide, G₀W₀ from r²SCAN missed the measured band gap by 0.15 eV on average, and was more often too wide."}, "notes": ["For the gap with spin–orbit coupling, each band edge is moved as the coupling moves it in r²SCAN.", "The DFT code gives the quasiparticle levels, and our own scripts extrapolate them in plane waves and k-points and interpolate them onto a denser mesh of k-points."], "values": {"band_gap_eV": 1.46, "gap_type": "direct", "valence_top_at": "Γ", "conduction_bottom_at": "Γ", "least_direct_gap_eV": 1.46, "numerical_error_eV": 0.06, "quasiparticle_weight_at_valence_top": 0.78, "quasiparticle_weight_at_conduction_bottom": 0.79, "gap_between_the_same_states_in_r²SCAN_eV": 0.87, "gap_between_the_same_states_with_bare_exchange_eV": 6.2, "band_gap_with_spin_orbit_eV": 1.36, "least_direct_gap_with_spin_orbit_eV": 1.36}, "structure": {"cell": {"a": 4.146, "c": 6.99}, "sites": [["Ca", "1a", 0, 0, 0], ["Zn", "2d", "1/3", "2/3", 0.3691], ["As", "2d", "1/3", "2/3", 0.7404]], "relaxed_in": "r²SCAN", "starting_structure": "a measured one from the Crystallography Open Database"}, "ground_state": {"method": "r²SCAN", "program": "dft", "energy_above_hull_meV_per_atom": 0, "band_gap_eV": 0.87, "magnetic_order": "none"}, "notes_on_the_results": {"notes": ["On 144 k-points, with the screening and the empty bands cut off at 100 eV, G₀W₀'s gap is an unconverged 1.38 eV. Extrapolating the mesh, from 72 and 144 points, changes that by +0.02 eV. Extrapolating the basis, by runs with harder PAW files and cutoffs of up to 400 eV on a coarser mesh, and by a remainder that is fitted to higher cutoffs in small cells, changes it by +0.05 eV. The numerical error is about ±0.06 eV, mostly from the basis."]}, "run_times": {"this_property": ["G₀W₀@r²SCAN quasiparticle energies with their ground state, 4 runs (5 atoms): from 6 s (2×2×2 k-mesh, 268 bands, 100 eV screening cutoff) to 26 s (2×2×2 k-mesh, 1,031 bands, 260 eV screening cutoff) on 4 vCPUs (AMD EPYC), summing to 60 s.", "G₀W₀@r²SCAN quasiparticle energies with their ground state, 2 runs (5 atoms): 10 s (144 k-points, 268 bands, 100 eV screening cutoff) and 24 s (2×2×2 k-mesh, 1,930 bands, 400 eV screening cutoff) on 16 vCPUs (AMD EPYC).", "r²SCAN single point with band energies (5 atoms, 243 k-points, bands at 25 k-points): 7 s on 4 vCPUs (AMD EPYC).", "r²SCAN+SOC single point with band energies (5 atoms, 196 k-points, with a search for the band edges over many further k-points): 5 s on 16 vCPUs (AMD EPYC).", "Together these used 15 vCPU-minutes."]}}